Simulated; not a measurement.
{"formula": "HgSe", "space_group": "P3_221", "property": "surface energy and band edges", "of": {"face": "(1 0 -1 2)", "termination": "Se, with Hg at 0.37 Å beneath it as cut"}, "method": {"name": "r²SCAN+rVV10 on a slab, with HSE06 for the band edges that are marked so", "program": "dft", "known_error": "In our tests on ten faces, ionisation energies were on average 0.4 eV off in HSE06 and 0.8 in r²SCAN, and up to 1.1 and 1.7 too low (MgO), and seven faces' affinities 0.3 and 0.4 eV off on average, and up to 0.9 and 1.2; the surface energy is untested."}, "notes": ["Layers, chains or molecules can stay where the learned potential left them, with forces under the limit, so the outer atoms' moves are unsure.", "The slab is bare and stoichiometric. A learned potential (PET-OMat) chose its cut and starting positions, from which r²SCAN+rVV10 relaxed it, with its middle held. A reconstruction may have been missed.", "The values leave out spin–orbit coupling.", "The remaining notes are on the crystal's structure and ground state.", "Without spin–orbit coupling, a narrow gap in r²SCAN+rVV10 of a compound of Sb, Te, Hg or Tl can be too wide as well as too narrow."], "caution": "Some of these results are doubtful; see the notes after them.", "values": {"surface_energy_J_per_m2": 0.36, "ionisation_energy_eV": 5.7, "electron_affinity_eV": 4.66, "ionisation_energy_hse06_eV": 5.94, "electron_affinity_hse06_eV": 4.52, "gap_at_face_eV": 1.03, "tensile_surface_stress_averaged_over_directions_N_per_m": 0.1, "outer_atoms_move_out_from_slab_middle_A": {"Se": 0.75}}, "measured": ["Measured on HgSe (F-43m): ionisation energy 5.8 eV (photoelectric threshold)."], "structure": {"cell": {"a": 4.298, "c": 9.795}, "sites": [["Hg", "3a", 0.304, 0, "2/3"], ["Se", "3b", 0.4857, 0, "1/6"]], "relaxed_in": "r²SCAN+rVV10", "starting_structure": "a calculated one from the Materials Project", "slab": {"atoms": 42, "thickness_A": 20.7, "surface_cell": {"a": 4.3, "b": 12.3, "gamma": 90.0}}}, "ground_state": {"method": "r²SCAN+rVV10", "program": "dft", "energy_above_hull_meV_per_atom": 0, "magnetic_order": "none"}, "notes_on_the_results": {"notes": ["Relaxing moves Hg atoms by up to 1.3 Å, so the values are of a face that has rearranged, and may no longer end as it was cut.", "The cut breaks 3.8 Hg–Se (2.52 Å) bonds per nm², besides 7.6 Hg–Se (3.12 to 3.39 Å) contacts, for the two new faces together."]}, "run_times": {"this_property": ["The learned potential PET-OMat, first guess at the structure, which DFT may not use (6 atoms): 11 s on 4 vCPUs (Intel Xeon).", "The learned potential PET-OMat, screening and relaxations of candidate slabs, 3 runs (at most 128 atoms): from 62 s (1 face) to 3.8 min (13 faces) on 16 vCPUs (AMD EPYC), summing to 6.0 min.", "r²SCAN+rVV10 relaxation in a fixed cell, 6 runs (cell with vacuum): from 2.4 min (24 atoms, 8 k-points, 6 steps) to 10 min (48 atoms, 6 k-points, 5 steps) on 16 vCPUs, summing to 40 min.", "r²SCAN+rVV10 single point, 7 runs (cell with vacuum): from 39 s (24 atoms, 15 k-points) to 5.5 min (48 atoms, 9 k-points) on 16 vCPUs, summing to 14 min.", "r²SCAN+rVV10 single point, 6 runs: from 15 s (6 atoms, 108 k-points) to 6.5 min (30 atoms, 4 k-points, cell with vacuum) on 4 vCPUs (Intel Xeon), summing to 14 min.", "r²SCAN+rVV10 single point with band energies, 3 runs (cell with vacuum): from 2.2 min (36 atoms, 15 k-points, bands at 21 k-points) to 5.3 min (48 atoms, 9 k-points, bands at 17 k-points) on 16 vCPUs (AMD EPYC), summing to 13 min.", "r²SCAN+rVV10 single point with band energies, 2 runs (6 atoms, bands at 1 k-point): 10 s (75 k-points) and 11 s (144 k-points) on 4 vCPUs (Intel Xeon).", "HSE06 single point with band energies (6 atoms, 144 k-points, bands at 2 k-points): 82 s on 16 vCPUs (AMD EPYC).", "HSE06 single point, 3 runs (cell with vacuum): from 4.0 min (30 atoms, 3 k-points) to 27 min (30 atoms, 4 k-points) on 16 vCPUs, summing to 38 min.", "Together these used 31 vCPU-hours.", "These runs were for 3 cuts of its faces together."]}}